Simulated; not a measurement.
{"formula": "Ni10ZnP3", "space_group": "P-3m1", "property": "orbital make-up of the electronic states", "method": {"name": "r²SCAN, with Löwdin's projections of the states", "program": "our DFT code", "known_error": "In our tests on 61 crystals, our DFT code and VASP agreed within 0.05 eV on a centre and 1 point on a share nine times in ten, but another choice of orbitals often changes a share by 10 to 60% of itself, and typically moves a centre by 0.1 eV, or by 0.3 for an early metal's d and 0.7 for a metal's p."}, "notes": ["Our DFT code projects the states on free atoms' orbitals, made orthogonal by Löwdin's method, and our own script averages over energy, so counts and shares are approximate.", "A shell's centre is the mean energy of the middle 80% of its filled states, over all its element's atoms, and its marks are the means around their 10% and 90% points. Its count includes its share of the bonds, so a formally empty shell has one too.", "In our tests against measurement (in arXiv:1505.05245 and arXiv:2007.11150), r²SCAN put the d states of Zn and Cd 1.6 to 3.2 eV too high.", "Energies are from the Fermi level, and states are counted down to −12 eV, or −17 for Zn 3d and P 3p. A shell may have gaps between its marks, so its centre is a mean and needn't be a level. Weight in a distant band can pull a mark far out, and the centre too.", "Densities of states are of both spins, and are converged to about 5%, except beside narrow peaks and in dips. Those at the Fermi level are averaged over about 0.1 eV, so beside a steep edge they take in its tail.", "The rest of the states lies in shells that aren't named, such as most elements' outer s, or in no orbital, as between the atoms. Most metals' empty p shells aren't projected on, so their neighbours' counts and shares take in part of that weight."], "values": {"filled_shells": {"Ni 3d": {"electrons_per_atom": 8.9, "centre_eV": -2.19, "lower_mark_eV": -4.3, "upper_mark_eV": -0.8}, "Zn 3d": {"electrons_per_atom": 10.0, "centre_eV": -7.15, "lower_mark_eV": -7.5, "upper_mark_eV": -6.6}, "P 3p": {"electrons_per_atom": 3.8, "centre_eV": -6.11, "lower_mark_eV": -7.9, "upper_mark_eV": -2.8}}, "states_at_the_fermi_level_per_eV_per_atom": 0.46, "mean_states_per_eV_per_atom_in_ranges_from_the_fermi_level": {"−1.5 to 0 eV": 1.44, "−0.3 to 0 eV": 0.52, "0 to 0.3 eV": 0.39, "0 to 1.5 eV": 0.39}, "shares_at_the_fermi_level_percent": {"Ni 3d": 74, "P 3p": 11, "the rest": 14}, "states_at_the_fermi_level_per_eV_per_atom_of_its_element": {"Ni 3d": 0.48, "Zn 3d": 0.005, "P 3p": 0.24}}, "structure": {"cell": {"a": 7.577, "c": 9.266}, "sites": [["Ni", "2c", 0, 0, 0.1211], ["Ni", "2d", "1/3", "2/3", 0.1138], ["Ni", "2d", "1/3", "2/3", 0.598], ["Ni", "6g", 0.3412, 0, 0], ["Ni", "6i", 0.1397, 0.8603, 0.7043], ["Ni", "6i", 0.1822, 0.8178, 0.434], ["Ni", "6i", 0.4915, 0.5085, 0.2593], ["Zn", "1b", 0, 0, 0.5], ["Zn", "2d", "1/3", "2/3", 0.8605], ["P", "3f", 0.5, 0, 0.5], ["P", "6i", 0.165, 0.835, 0.1909]], "relaxed_in": "r²SCAN", "starting_structure": "a measured one from the Crystallography Open Database"}, "ground_state": {"method": "r²SCAN", "program": "our DFT code", "energy_above_hull_meV_per_atom": 0, "magnetic_order": "none"}, "notes_on_the_results": {"notes": ["Within 1.5 eV of the Fermi level the density of states, per eV and atom and averaged over about 0.1 eV, is highest (2.41) at the lower end of that range. Within 1.5 eV of the Fermi level it is lowest (0.32) at the upper end of that range."]}, "run_times": {"this_property": ["Our DFT code, r²SCAN single point with density of states (42 atoms, 144 k-points, 700-point k-mesh for the density of states): 2.4 min on 16 vCPUs (AMD EPYC)."]}}